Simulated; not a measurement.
{"formula": "V2Pd9Cu", "space_group": "P4/mmm", "property": "plasma frequency and Fermi velocity", "method": {"name": "r²SCAN", "program": "The DFT code and BoltzTraP2 26.3.1", "known_error": "In our tests on 28 metals, its plasma frequencies missed the measured ones by 13% in the median and were mostly too high, most of all in the magnets Fe and FeSn, at 1.7 and 2.6 times the measured."}, "notes": ["BoltzTraP2 interpolated the bands from 2763 irreducible k-points. The sums over the Fermi surface are at 300 K, without spin–orbit coupling. The plasma frequency is Drude's, unscreened. All electrons are taken to have one mean free path λ, which isn't calculated. Correlations that make electrons heavier are left out.", "These are the figures of the magnetic order that is given, and can change much with that order.", "The remaining notes are on the crystal's structure and ground state.", "r²SCAN can give a metal moments that are too large, or that the real one lacks, and can choose the wrong order."], "values": {"plasma_frequency_eV": 3.35, "rms_fermi_velocity_1e5_m_per_s": 2.42, "resistivity_times_mean_free_path_1e-16_ohm_m2": 11.6, "lowest_plasma_frequency_eV": 2.03, "highest_plasma_frequency_eV": 3.85, "resistivity_times_mean_free_path_along_best_axis_1e-16_ohm_m2": 9.16, "resistivity_times_mean_free_path_along_worst_axis_1e-16_ohm_m2": 25.6}, "structure": {"cell": {"a": 3.851, "c": 11.647}, "sites": [["V", "2g", 0, 0, 0.3263], ["Pd", "1c", 0.5, 0.5, 0], ["Pd", "2e", 0, 0.5, 0.5], ["Pd", "2h", 0.5, 0.5, 0.3348], ["Pd", "4i", 0, 0.5, 0.1688], ["Cu", "1a", 0, 0, 0]], "relaxed_in": "r²SCAN", "starting_structure": "a calculated one from the Alexandria database"}, "ground_state": {"method": "r²SCAN", "program": "dft", "energy_above_hull_meV_per_atom": 6, "magnetic_order": "antiferromagnetic"}, "notes_on_the_results": {"notes": ["The plasma frequency is 3.85 eV in the ab plane and 2.03 along c, with a root mean square of 3.35. On their own k-mesh, these sums have 1.06 states per eV and atom at the Fermi level.", "The resistivity times λ is 9.16 × 10⁻¹⁶ Ω m² in the ab plane and 25.6 along c, with a harmonic mean of 11.6."]}, "run_times": {"this_property": ["r²SCAN single point with band energies, 37 runs (24 atoms, 294 k-points, spin-polarised): from 54 s (bands at 32 k-points) to 3.1 min (bands at 169 k-points) on 16 vCPUs (AMD EPYC), summing to 76 min.", "BoltzTraP2, band interpolation and Boltzmann transport, 6 runs (24 atoms, 44 bands): from 5 s (32 irreducible k-points) to 85 s (2,763 irreducible k-points) on 4 vCPUs (AMD EPYC), summing to 2.2 min.", "Together these used 20 vCPU-hours."]}}